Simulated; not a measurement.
{"formula": "Zr2Cr3Ir", "space_group": "Cmcm", "property": "Bader charges", "method": {"name": "r²SCAN, with Bader's analysis of the density", "program": "our DFT code", "known_error": "In our tests on over 100 crystals, our DFT code's and VASP's mean charges of an element differed by 0.01 e in the median, and by about 0.3 e at most, in perchlorates, where our DFT code's match a calculation with all the electrons."}, "notes": ["A Bader charge is not an oxidation state: in a salt it's usually smaller, and in an alloy it also counts how the atoms share the space.", "Our own script averages the atoms' charges, and gives any maximum of the density on a bond between two like atoms of a non-metal or metalloid to those atoms.", "Electrons between the atoms, as in an electride, count as an atom's unless the density has a maximum there.", "The values leave out spin–orbit coupling.", "The remaining notes are on the crystal's structure and ground state.", "r²SCAN puts the magnetic metals Cr, Fe and Co too low in energy beside many of their compounds, so one that has been made can seem unstable, most of all where that element is among its competing phases.", "r²SCAN can give a metal moments that are too large, or that the real one lacks, and can choose the wrong order."], "caution": "The crystal's structure or ground state is in some doubt; see the notes after the results.", "structure": {"cell": {"a": 5.286, "b": 8.56, "c": 8.661}, "sites": [["Zr", "8f", 0, 0.3348, 0.0641], ["Cr", "4c", 0, 0.8264, 0.25], ["Cr", "8g", 0.248, 0.5859, 0.25], ["Ir", "4a", 0, 0, 0]], "relaxed_in": "r²SCAN", "starting_structure": "a calculated one, made by putting other elements into a structure from the Materials Project or the Crystallography Open Database and relaxing it with the learned potential PET-OMat"}, "values": {"mean_charges_e": {"Zr": 1.35, "Cr": -0.12, "Ir": -2.34}, "mean_basin_volumes_Å3": {"Zr": 14.8, "Cr": 14.5, "Ir": 24.7}}, "ground_state": {"method": "r²SCAN", "program": "our DFT code", "energy_above_hull_meV_per_atom": 115, "magnetic_order": "ferrimagnetic"}, "notes_on_the_results": {"notes": ["The remaining notes are on the crystal's structure and ground state.", "The crystal's relaxation began in space group P6_3/mmc with 12 atoms in the primitive cell, and didn't keep that symmetry.", "A non-collinear magnetic order, of which none was calculated, is likely to be lower."]}, "run_times": {"this_property": ["Our DFT code, r²SCAN single point with Bader charges (12 atoms, 500 k-points, spin-polarised): 34 s on 16 vCPUs (AMD EPYC)."]}}